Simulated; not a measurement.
{"formula": "Li2CeSnBr8", "space_group": "P-1", "property": "Bader charges", "method": {"name": "r²SCAN+rVV10, with Bader's analysis of the density", "program": "our DFT code", "known_error": "In our tests on over 100 crystals, our DFT code's and VASP's mean charges of an element differed by 0.01 e in the median, and by about 0.3 e at most, in perchlorates, where our DFT code's match a calculation with all the electrons."}, "notes": ["Sites are numbered by element in the order of the structure's list, and are given only where an element's atoms differ by 0.05 e or more.", "A Bader charge is not an oxidation state: in a salt it's usually smaller, and in an alloy it also counts how the atoms share the space.", "Our own script averages the atoms' charges, and gives any maximum of the density on a bond between two like atoms of a non-metal or metalloid to those atoms.", "The values leave out spin–orbit coupling.", "The remaining notes are on the crystal's structure and ground state.", "r²SCAN leaves the 4f electron of trivalent Ce at the Fermi level, which can make an insulator a metal. A partly filled 4f shell has several states in r²SCAN, and a calculation can end in one that is up to 0.1 eV per atom above the lowest."], "caution": "The crystal's structure or ground state is in some doubt; see the notes after the results.", "values": {"mean_charges_e": {"Li": 0.9, "Ce": 2.04, "Sn": 1.25, "Br": -0.64}, "charges_of_unlike_sites_e": {"Br1": -0.64, "Br2": -0.54, "Br3": -0.61, "Br4": -0.75}, "mean_basin_volumes_Å3": {"Li": 3.9, "Ce": 19.0, "Sn": 22.8, "Br": 40.2}}, "structure": {"cell": {"a": 6.739, "b": 6.841, "c": 8.681, "alpha": 72.39, "beta": 89.92, "gamma": 77.88}, "sites": [["Li", "2i", 0.4558, 0.347, 0.6738], ["Ce", "1a", 0, 0, 0], ["Sn", "1b", 0, 0, 0.5], ["Br", "2i", 0.0943, 0.2639, 0.6968], ["Br", "2i", 0.1192, 0.2337, 0.1825], ["Br", "2i", 0.3856, 0.7503, 0.0428], ["Br", "2i", 0.4084, 0.7399, 0.5701]], "relaxed_in": "r²SCAN+rVV10", "starting_structure": "a calculated one from the Alexandria database"}, "ground_state": {"method": "r²SCAN+rVV10", "program": "our DFT code", "energy_above_hull_meV_per_atom": 94, "magnetic_order": "none"}, "notes_on_the_results": {"notes": ["The remaining notes are on the crystal's structure and ground state.", "In r²SCAN+rVV10, a gap as narrow as this crystal's is often half the real one, or less.", "Its Ce comes out tetravalent, with no moment, which is doubtful in a compound without N, O, F or Cl: in our tests Ce was trivalent in all 30 such compounds that had a gap and a measured structure, though most of their formulas ask for that. So the real crystal, if it exists, may have moments on Ce, and then a narrower gap or none, whatever the method's usual error."]}, "run_times": {"this_property": ["Our DFT code, r²SCAN+rVV10 single point with Bader charges (12 atoms, 120 k-points): 33 s on 16 vCPUs (Intel Xeon)."]}}